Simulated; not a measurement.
{"formula": "Ca6SnO8", "space_group": "Fm-3m", "property": "point defect", "of": {"defect": "Sn on Ca's site"}, "method": {"name": "HSE06 supercell at one k-point, with the atoms held where r²SCAN left them after a search in PBEsol, and corrected for its size", "program": "VASP 6.6.1, with our DFT code for the band gap and the permittivities, and pydefect 0.10.1 for the correction", "known_error": "This sort of defect wasn't checked systematically, but donors' levels deeper than 0.1 eV were 0.3 eV from measured ones on average, and anion vacancies' 0.5 eV."}, "notes": ["Charges from +2 to 0 were calculated, in a supercell of 60 atoms whose images lie 9.5 Å apart. There, at one mean-value k-point, away from Γ, VASP relaxed eleven defect structures with PBEsol, and then, with r²SCAN, the best at each charge that the defect held. A relaxation stops, often at its first step in the second functional, once it is predicted to gain under 4 meV more in the first or 8 meV in the second, and that gain is counted. One that runs out of steps may have up to 50 meV left. The size correction (after Kumagai and Oba) uses a static permittivity of 11.1.", "VASP then ran HSE06 on three of the defect's structures and on the perfect cell, with the atoms held. Those are the states that were stable in r²SCAN or might become so, and the hybrid hasn't tested any other charge. The valence-band top is the perfect cell's highest level, moved by r²SCAN's step from its k-point to the true top, and the gap of 4.9 eV is HSE06's by our DFT code. These values leave out spin–orbit coupling, which hardly changes the ground state's gap.", "Only the nearest neighbours are listed, so longer bonds may be left out.", "The remaining notes are on the crystal's structure and ground state.", "The gap in r²SCAN is typically 20 to 30% too narrow, by our tests."], "caution": "Some of these results are doubtful; see the notes after them.", "values": {"host_band_gap_eV": 4.9, "stable_charges": [2, 0], "further_charges_may_be_stable": true, "transition_levels": [{"charges": "+2/0", "above_valence_band_eV": 3.29, "below_conduction_band_eV": 1.62}]}, "structure": {"cell": {"a": 9.521}, "sites": [["Ca", "24d", 0, 0.25, 0.25], ["Sn", "4a", 0, 0, 0], ["O", "8c", 0.25, 0.25, 0.25], ["O", "24e", 0.2208, 0, 0]], "relaxed_in": "r²SCAN", "starting_structure": "a calculated one, made by putting other elements into a structure from the Materials Project or the Crystallography Open Database and relaxing it with the learned potential PET-OMat"}, "ground_state": {"method": "r²SCAN", "program": "our DFT code", "energy_above_hull_meV_per_atom": 14, "magnetic_order": "none"}, "notes_on_the_results": {"notes": ["As the Fermi level rises through the gap, the defect's charge goes from +2 to 0. (+2/0) lies 3.29 eV above the valence-band top and 1.62 eV below the conduction-band bottom. It takes more than one electron at once (negative U), and there the charge +1 lies 0.28 eV higher. No negative state was found to be stable in the gap.", "Counting from the valence-band top, the study from r²SCAN's energies, in the same gap, has (+2/0) at 3.26 eV.", "At a charge of +2, it has 6 O at 2.15 Å, where Ca had 6 O at 2.39 Å. At a charge of 0, it has 6 O at 2.44 to 2.49 Å, where Ca had 6 O at 2.39 Å.", "No run was made at a negative charge, since the search stops where PBEsol shows no level of the defect's own for more electrons, so such a state isn't ruled out.", "HSE06 often makes so wide a gap too narrow, by a few tenths of an eV or, in the widest, by over 2 eV, so levels may lie further from one edge or both than is given, and one just inside the true gap may be missed."]}, "run_times": {"this_property": ["Our DFT code, r²SCAN single point (15 atoms, 4×4×4 k-mesh): 5 s on 4 vCPUs (Intel Xeon).", "Our DFT code, HSE06 single point with band energies (15 atoms, 3×3×3 k-mesh, bands at 1 k-point): 18 s on 16 vCPUs (AMD EPYC).", "Our DFT code, r²SCAN single point with band energies (15 atoms, 5×5×5 k-mesh, bands at 4 k-points): 10 s on 4 vCPUs (AMD EPYC).", "Our DFT code, r²SCAN DFPT Γ-point phonons, permittivity and Born charges with their ground state (15 atoms, 4×4×4 k-mesh, further k-points of its own for the field's response): 35 s on 16 vCPUs (Intel Xeon).", "pydefect, finite-size charge corrections, 10 runs: 2 to 3 s each on 4 vCPUs (AMD EPYC), summing to 29 s.", "Its runs, timed or not, include those on the perfect crystal, and the semilocal search for the defect's structures."]}}